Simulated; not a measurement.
{"formula": "Ag2SiSe3", "space_group": "P2_1/c", "property": "point defect", "of": {"defect": "Ag vacancy", "site": ["Ag", "4e", 0.266, 0.5412, 0.7605]}, "method": {"name": "HSE06 supercell at one k-point, with the atoms held where r²SCAN left them after a search in PBEsol, and corrected for its size", "program": "VASP 6.6.1, with our DFT code for the band gap and the permittivities, and pydefect 0.10.1 for the correction"}, "notes": ["A shallow level's depth isn't the hybrid's own, since the model takes its mass and permittivity from the study in r²SCAN.", "The remaining notes are on the crystal's structure and ground state.", "r²SCAN puts Cu's and Ag's filled d levels too high, so such a compound's gap is typically 0.6 to 1.1 eV too narrow, and can close."], "values": {"host_band_gap_eV": 1.68, "stable_charges": [0, -1], "transition_levels": [{"charges": "0/-1", "above_valence_band_eV": 0.13, "below_conduction_band_eV": 1.55, "kind": "shallow acceptor"}]}, "structure": {"cell": {"a": 6.865, "b": 6.967, "c": 13.838, "beta": 117.86}, "sites": [["Ag", "4e", 0.013, 0.1344, 0.3654], ["Ag", "4e", 0.266, 0.5412, 0.7605], ["Si", "4e", 0.341, 0.6551, 0.4993], ["Se", "4e", 0.0387, 0.7473, 0.8476], ["Se", "4e", 0.3448, 0.1772, 0.0239], ["Se", "4e", 0.3874, 0.6964, 0.1523]], "relaxed_in": "r²SCAN", "starting_structure": "a guess, made by putting other elements into another crystal's structure, and relaxing or resizing it with learned potentials"}, "ground_state": {"method": "r²SCAN", "program": "our DFT code", "energy_above_hull_meV_per_atom": 18, "magnetic_order": "none"}, "notes_on_the_results": {"notes": ["Charges from +1 to −1 were calculated, in a supercell of 48 atoms whose images lie 9.8 Å apart. There, at one mean-value k-point, away from Γ, VASP relaxed ten defect structures with PBEsol, and then, with r²SCAN, the best at each charge that the defect held. A relaxation stops, often at its first step in the second functional, once it is predicted to gain under 4 meV more in the first or 8 meV in the second, and that gain is counted. One that runs out of steps may have up to 50 meV left. The size correction (after Kumagai and Oba) uses a static permittivity of 10.3 to 12.2 by axis. Of two sites it is on the one that is lowest at a charge of −1, by 0.07 eV in PBEsol. Its other charges were started only there, and on another site its levels may differ.", "VASP then ran HSE06 on three of the defect's structures and on the perfect cell, with the atoms held. Those are the states that were stable in r²SCAN or might become so, and the hybrid hasn't tested any other charge. The valence-band top is the perfect cell's highest level, moved by r²SCAN's step from its k-point to the true top, and the gap of 1.7 eV is HSE06's by our DFT code.", "As the Fermi level rises through the gap, the defect's charge goes from 0 to −1. (0/−1) is shallow: no deeper state of its hole was found, and a hydrogen-like model with a calculated band mass of 1.2 free-electron masses binds it by roughly 0.13 eV. No positive state was found to be stable in the gap (though +1 misses by only 0.13 eV).", "Counting from the valence-band top, the study from r²SCAN's energies, in the same gap, has (0/−1) shallow, about 0.13 eV from the valence-band top by a hydrogen-like model.", "At a charge of −1, its 4 nearest Se (at first 2.68 to 2.81 Å away) move about 0.05 Å inwards, and its 2 nearest Ag (at first 2.95 to 3.00 Å away) move about 0.1 Å inwards.", "The remaining notes are on the crystal's structure and ground state.", "An estimate puts this formula's other structure higher. It rests on a stored DFT result in our DFT code's r²SCAN+rVV10, shifted by a fit to the scale of our DFT code's r²SCAN. Only the shift depends on a structure that a learned potential relaxed."], "on_the_method": {"known_error": "This sort of defect wasn't checked systematically, but donors' levels deeper than 0.1 eV were 0.3 eV from measured ones on average, and anion vacancies' 0.5 eV."}}, "run_times": {"this_property": ["Our DFT code, r²SCAN single point (24 atoms, 18 k-points): 22 s on 4 vCPUs (AMD EPYC).", "Our DFT code, HSE06 single point with band energies (24 atoms, 36 k-points, bands at 3 k-points): 8.3 min on 32 vCPUs (AMD EPYC).", "Our DFT code, r²SCAN single point with band energies (24 atoms, 36 k-points, bands at 4 k-points): 13 s on 16 vCPUs (AMD EPYC).", "Our DFT code, r²SCAN DFPT Γ-point phonons, permittivity and Born charges with their ground state (24 atoms, 48 k-points, further k-points of its own for the field's response): 8.9 min on 16 vCPUs (AMD EPYC).", "pydefect, finite-size charge corrections, 12 runs: 2 to 4 s each on 4 vCPUs, summing to 36 s.", "Its runs, timed or not, include those on the perfect crystal, and the semilocal search for the defect's structures."]}}